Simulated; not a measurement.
{"formula": "Mn2AlCr3Se8", "space_group": "R-3m", "property": "lattice thermal conductivity", "of": {"temperature_K": 600}, "method": {"name": "the phonons' Boltzmann equation with three-phonon, four-phonon and isotope scattering but none by spins, and wave-like tunnelling between branches, on forces from r²SCAN", "program": "The DFT code, phono3py 4.13 and FourPhonon 1.3, with our own scripts for the force constants", "known_error": "In our test of r²SCAN near 300 K on 44 crystals that are bonded in three dimensions, it lay typically 13% above single crystals' measured values and 50% above polycrystals', and one in ten was off by a factor of 2. None of those was a metal or a magnet, or held hydrogen."}, "notes": ["The crystal is taken as perfectly ordered, and any mixing of its elements on one kind of site, as in a solid solution, would usually lower the conductivity, and greatly if their masses differ widely.", "The conductivity is a mean over directions, for the perfect lattice as it is at 0 K, whether or not that survives to this temperature.", "The force constants were fitted to the forces in 86 randomly displaced supercells, with Born charges found by perturbation theory with PBEsol+U, on the crystal as relaxed in that, with a U of 2.8 eV on Cr and 3.9 eV on Mn.", "The forces are those of the ferromagnetic state that was calculated, at 0 K. Heat that the spins carry is left out, and so is their scattering of phonons. That scattering would lower the lattice's part, above all where the spins are disordered. In our test at 300 K, MnF₂, MnO and MnTe, and NiO and Fe₂O₃ with a U, came out at 0.7 to 1.4 times their measured conductivities, but Cr₂O₃ at 3.4 times.", "The strongest bonds set the cubic forces' share, which says little of a loosely held atom.", "The carriers' medians are weighted by the heat that each mode carries, and that of the free path needn't be the product of the other two. These medians follow whichever modes still carry the heat, so more scattering can raise them.", "Branches are counted from the lowest at each wavevector.", "The phonons' mesh has 729 wavevectors, and a listed mode's share of the heat is that of all its equivalent wavevectors together. The modes nearest Γ also stand for the longer waves that the mesh misses, so their shares, and those of the lowest frequencies, depend on the mesh.", "Tunnelling between branches is in the conductivity, and is left out of the shares of the heat and of the medians.", "An element's sites are numbered in the order in which the structure lists them.", "The heat capacity and the diffusivity too are the vibrations' alone.", "Wavevectors q are in the reciprocal axes of the conventional cell.", "The remaining notes are on the crystal's structure and ground state.", "r²SCAN can choose the wrong magnetic order, or give one to a crystal that really has none."], "caution": "The crystal's structure or ground state is in some doubt; see the notes after the results.", "structure": {"cell": {"a": 7.558, "c": 18.407}, "sites": [["Mn", "6c", 0, 0, 0.3757], ["Al", "3a", 0, 0, 0], ["Cr", "9d", 0.5, 0, 0.5], ["Se", "6c", 0, 0, 0.2395], ["Se", "18h", 0.1523, 0.8477, 0.0868]], "relaxed_in": "r²SCAN", "starting_structure": "a calculated one, made by putting other elements into a structure from the Materials Project or the Crystallography Open Database and relaxing it with the learned potential PET-OMat"}, "values": {"conductivity_W_per_m_K": 4.6, "conductivity_by_axis_W_per_m_K": {"a": 4.7, "b": 4.7, "c": 4.4}, "isotopically_pure_conductivity_W_per_m_K": 4.7, "conductivity_in_100_nm_grains_W_per_m_K": 2.9, "conductivity_by_axis_within_one_100_nm_grain_W_per_m_K": {"a": 3.0, "b": 3.0, "c": 2.9}, "frequency_below_which_heat_is_carried_in_100_nm_grains_cm-1": {"50%": 59, "90%": 128}, "percent_of_heat_by_the_lowest_three_branches_in_100_nm_grains": 69, "lattice_thermal_diffusivity_mm2_per_s": 2.5, "isochoric_heat_capacity_MJ_per_m3_K": 1.88, "heat_carriers": {"median_free_path_nm": 48, "median_speed_km_per_s": 2.4, "median_lifetime_ps": 17, "percent_of_heat_capacity_that_carries_half_the_heat": 0.94}, "frequency_below_which_heat_is_carried_cm-1": {"50%": 48, "90%": 112}, "percent_of_heat_by_frequency_cm-1": {"0 to 20": 9, "20 to 40": 31, "40 to 60": 25, "60 to 80": 14, "80 to 100": 7, "100 to 120": 5, "120 to 140": 3, "over 140": 5}, "percent_of_heat_by_branch": {"1": 21, "2": 34, "3": 25, "4": 1, "5": 3, "6": 4, "7 to 42": 13}, "modes_that_carry_the_most_heat": [{"branch": 3, "at": "q = (1/9, 0, 0)", "equivalent_wavevectors": 6, "frequency_cm-1": 27, "speed_km_per_s": 4.8, "lifetime_ps": 58, "percent_of_heat": 5.8}, {"branch": 2, "at": "q = (1/9, 0, 0)", "equivalent_wavevectors": 6, "frequency_cm-1": 14, "speed_km_per_s": 2.5, "lifetime_ps": 160, "percent_of_heat": 4.4}, {"branch": 3, "at": "q = (0, 0, 1/3)", "equivalent_wavevectors": 2, "frequency_cm-1": 30, "speed_km_per_s": 4.9, "lifetime_ps": 59, "percent_of_heat": 2.5}, {"branch": 1, "at": "q = (1/9, 0, 0)", "equivalent_wavevectors": 6, "frequency_cm-1": 13, "speed_km_per_s": 2.4, "lifetime_ps": 93, "percent_of_heat": 2.3}, {"branch": 3, "at": "q = (1/9, 0, 1/3)", "equivalent_wavevectors": 6, "frequency_cm-1": 40, "speed_km_per_s": 4.6, "lifetime_ps": 26, "percent_of_heat": 2.2}, {"branch": 3, "at": "q = (1/9, 1/9, 1/3)", "equivalent_wavevectors": 12, "frequency_cm-1": 53, "speed_km_per_s": 4.4, "lifetime_ps": 18, "percent_of_heat": 2.1}, {"branch": 3, "at": "q = (1/9, 1/9, 0)", "equivalent_wavevectors": 6, "frequency_cm-1": 46, "speed_km_per_s": 4.5, "lifetime_ps": 30, "percent_of_heat": 2.0}, {"branch": 1, "at": "q = (0, 1/9, 1/3)", "equivalent_wavevectors": 6, "frequency_cm-1": 22, "speed_km_per_s": 2.7, "lifetime_ps": 59, "percent_of_heat": 1.8}], "heat_capacity_weighted_anharmonic_linewidth_percent_of_frequency": 1.7, "cubic_forces_at_classical_thermal_displacements_percent_of_harmonic": 25, "four_phonon_percent_of_heat_carrying_phonons_scattering": 9, "tunnelling_percent_of_conductivity": 5}, "ground_state": {"method": "r²SCAN", "program": "dft", "energy_above_hull_meV_per_atom": 7, "magnetic_order": "ferromagnetic"}, "notes_on_the_results": {"notes": ["The conductivity would be 10% higher without four-phonon scattering, and 1% lower in the relaxation-time approximation.", "Our own correction for the longest sound waves, which phono3py's mesh samples poorly, gives 11% of the conductivity.", "The grains' walls are taken to scatter every phonon. The conductivity in grains includes 0.22 W/(m K) of tunnelling, which was calculated again with the walls' scattering added to the modes' widths. The values by axis within one grain include tunnelling.", "Tunnelling isn't calculated again for the mean values without four-phonon scattering and with one isotope of each element, but is held at 0.22 W/(m K).", "By the fitted force constants, the lowest optical mode at Γ is 92 cm⁻¹, with 75% of its kinetic energy on Se (45% on Se2 and 30% on Se1) and 17% on Cr; and the lowest mode of the waves that double the cell, at q = (0, 0, 3/2), is 47 cm⁻¹, moving the atoms mostly perpendicular to c, with 69% of its kinetic energy on Se (45% on Se2 and 25% on Se1) and 23% on Cr. A mode can be low because its atoms are heavy, so these shares needn't show which atom is held most loosely.", "A separate calculation of its harmonic spectrum, by frozen waves, found no imaginary mode at its own wavevectors.", "The remaining notes are on the crystal's structure and ground state.", "The gap depends on the magnetic order: on the k-points of the final runs in r²SCAN, an order with opposed spins at +2.7 meV per Mn or Cr atom has a gap about 0.4 eV wider than the given order's.", "Without a U, the gap in r²SCAN of a compound with moments on an open d shell can be several times too narrow."]}, "run_times": {"this_property": ["Drawing of randomly displaced supercells: 1 s on 4 vCPUs (Intel Xeon).", "r²SCAN single point, 90 runs (spin-polarised): from 19 s (42 atoms, 9 k-points) to 2.7 min (70 atoms, 18 k-points) on 16 vCPUs (AMD EPYC), summing to 73 min.", "PBEsol+U single point, 14 runs (14 atoms, spin-polarised): from 7 s (16 k-points, light settings) to 26 s (5×5×5 k-mesh) on 4 vCPUs (AMD EPYC), summing to 3.6 min.", "PBEsol+U search for the lowest filling of the orbitals, 2 runs (14 atoms, 2×2×2 k-mesh, spin-polarised, light settings): 9 to 15 s each on 4 vCPUs (AMD EPYC).", "PBEsol+U relaxation (14 atoms, 4×4×4 k-mesh, spin-polarised, 5 steps): 15 s on 16 vCPUs (AMD EPYC).", "PBEsol+U single point with band energies, 3 runs (14 atoms, 5×5×5 k-mesh, spin-polarised): from 16 s (bands at 34 k-points) to 17 s (bands at 61 k-points) on 16 vCPUs (AMD EPYC), summing to 49 s.", "PBEsol+U DFPT permittivity and Born charges with their ground state (14 atoms, 4×4×4 k-mesh, further k-points of its own for the field's response, spin-polarised): 1.7 min on 16 vCPUs (AMD EPYC).", "phono3py and FourPhonon, phonon Boltzmann transport with three-phonon scattering and randomly sampled four-phonon processes, after a fit of force constants to given forces (14 atoms, 729 three-phonon q-points): 4.9 min on 16 vCPUs (AMD EPYC).", "Together these used 22 vCPU-hours."]}}